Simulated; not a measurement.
{"material": "amorphous Ta₀.₉Al₀.₁O₂.₄ on GaAs", "family": "amorphous insulators on silicon, germanium and other cubic channels", "design": {"channel": "GaAs", "host": "Ta", "guest": "Al", "share": 0.1, "nitrogen": 0}, "what": "one periodic stack of amorphous Ta₀.₉Al₀.₁O₂.₄ and GaAs(001), with two interfaces", "formula": "Al4Ga48Ta34As40O103", "method": "A stack is periodic, with two abrupt interfaces on GaAs(001), and has no native oxide, interlayer, hydrogen or fixed charge. Both of the channel's faces end in Ga. The insulator has just enough extra anions to take the electrons of the faces' cut bonds. The insulator was melted and quenched between the faces by the learned potential PET-MAD, with every mass set to 25 u, under restraints that keep the channel whole, its back bonds free of anions, the anions apart and the film unpolarised. Then r²SCAN relaxed it for up to about eight steps at one k-point, with the channel's inner planes held, and lined up the two sides by the potentials at their atoms. The insulator's edges are medians over 6 cells of the glass alone, which PET-MAD quenched and r²SCAN relaxed. They are from PBE0 with 1/ε∞ of exact exchange, in one snapshot of PET-MAD's zero-point and 300 K vibrations. The channel's edges are HSE06's at r²SCAN's lattice, with the valence edge raised as spin–orbit coupling raises r²SCAN's. The code is our DFT code, but for the channel's lattice and spin–orbit shift and the glass's ε∞, which are VASP's.", "check_against_measurements": {"summary": "This method failed its check, against internal photoemission from one group on 12 channels and photoemission from seven groups on silicon. Between channels, a change in the insulator's conduction edge over the channel's valence edge was 0.68 eV off (root mean square), where 0.5 was allowed and predicting no change gives 0.70. A change of insulator was 0.69 eV off for electrons, against 0.64, and 0.87 for holes, against 0.92. Without silica, both were about twice as far off as predicting no change. Against internal photoemission, the conduction edges of insulators other than silica lay 0.5 eV too low on silicon, on average, and 0.5 eV too high on germanium. Barriers for holes were 0.7 eV too high on average, and Al₂O₃'s and HfO₂'s on silicon 0.9 to 2.3 eV too high. Nine of the alloy channels weren't compared, SiGe among them. The channel's gap, which the barrier for electrons subtracts, is unchecked, as are the density, the permittivity and the bonds.", "properties": {}}, "caveats": ["The potential feels no long-range field, and it sets where the ions near the interface end up, and so the interface's dipole. Melting eight pairs again in r²SCAN moved their mean barriers by up to 0.7 eV, and the standard errors leave that out.", "A stack has a gap if r²SCAN gives it over 0.3 eV at its one k-point. The others are averaged in, and the mean is unsound if they are the majority.", "By our own rule, a cell is partly crystallised if its cations' strongest Bragg peak is over half a perfect crystal's. Glassy ones have 0.15 to 0.4 of it, and some lie between.", "The hybrid's gaps of these glasses can miss those of real films by about 2 eV either way. Silica's is 9.9 eV against a measured 8.9 (Afanas'ev and Stesmans, 2000)."], "this_stack": {"electron_barrier_ev": 1.542, "hole_barrier_ev": 2.973, "r2scan_gap_at_one_k_point_ev": 1.835}, "mean_of_all_stacks": {"electron_barrier_ev": 1.259, "hole_barrier_ev": 3.256, "percent_with_a_gap": 100.0}, "partly_crystallised": false, "strongest_bragg_peak_of_the_cations": 0.21, "mean_atom_of_the_channel_faces": {"bonds_to_insulator_anions": 2.188, "bonds_to_insulator_cations": 0.125, "bonds_along_the_face": 0.0, "share_with_under_four_bonds": 0.0}, "largest_force_left_ev_angstrom": 0.016, "quench_ps": 13.8, "structure_from_learned_potential": {"lattice_angstrom": [[11.336, 0.0, 0.0], [0.0, 11.336, 0.0], [0.0, 0.0, 32.62]], "sites_fractional": [["Ga", 0.0395, 0.0388, 0.4321], ["Ga", 0.243, 0.2593, 0.4237], ["Ga", 0.0167, 0.5446, 0.4386], ["Ga", 0.2408, 0.7285, 0.4255], ["Ga", 0.5164, 0.0308, 0.4422], ["Ga", 0.7341, 0.2584, 0.4473], ["Ga", 0.4649, 0.4681, 0.4313], ["Ga", 0.7218, 0.7566, 0.4383], ["As", 0.1078, 0.3891, 0.3896], ["As", 0.3848, 0.1319, 0.3903], ["As", 0.1324, 0.8836, 0.39], ["As", 0.3776, 0.6164, 0.3868], ["As", 0.6234, 0.3689, 0.3931], ["As", 0.8774, 0.1398, 0.3936], ["As", 0.6123, 0.8857, 0.3935], ["As", 0.8717, 0.6438, 0.3954], ["Ga", 0.9962, 0.2524, 0.3465], ["Ga", 0.2582, 0.0043, 0.3471], ["Ga", 0.0, 0.7556, 0.3484], ["Ga", 0.246, 0.4955, 0.3458], ["Ga", 0.5048, 0.2527, 0.346], ["Ga", 0.7551, 0.0045, 0.3501], ["Ga", 0.5013, 0.7538, 0.3474], ["Ga", 0.753, 0.5041, 0.3511], ["As", 0.125, 0.125, 0.3041], ["As", 0.375, 0.375, 0.3041], ["As", 0.125, 0.625, 0.3041], ["As", 0.375, 0.875, 0.3041], ["As", 0.625, 0.125, 0.3041], ["As", 0.875, 0.375, 0.3041], ["As", 0.625, 0.625, 0.3041], ["As", 0.875, 0.875, 0.3041], ["Ga", 0.0, 0.0, 0.2607], ["Ga", 0.25, 0.25, 0.2607], ["Ga", 0.0, 0.5, 0.2607], ["Ga", 0.25, 0.75, 0.2607], ["Ga", 0.5, 0.0, 0.2607], ["Ga", 0.75, 0.25, 0.2607], ["Ga", 0.5, 0.5, 0.2607], ["Ga", 0.75, 0.75, 0.2607], ["As", 0.125, 0.375, 0.2172], ["As", 0.375, 0.125, 0.2172], ["As", 0.125, 0.875, 0.2172], ["As", 0.375, 0.625, 0.2172], ["As", 0.625, 0.375, 0.2172], ["As", 0.875, 0.125, 0.2172], ["As", 0.625, 0.875, 0.2172], ["As", 0.875, 0.625, 0.2172], ["Ga", 0.0, 0.25, 0.1738], ["Ga", 0.25, 0.0, 0.1738], ["Ga", 0.0, 0.75, 0.1738], ["Ga", 0.25, 0.5, 0.1738], ["Ga", 0.5, 0.25, 0.1738], ["Ga", 0.75, 0.0, 0.1738], ["Ga", 0.5, 0.75, 0.1738], ["Ga", 0.75, 0.5, 0.1738], ["As", 0.125, 0.125, 0.1303], ["As", 0.375, 0.375, 0.1303], ["As", 0.125, 0.625, 0.1303], ["As", 0.375, 0.875, 0.1303], ["As", 0.625, 0.125, 0.1303], ["As", 0.875, 0.375, 0.1303], ["As", 0.625, 0.625, 0.1303], ["As", 0.875, 0.875, 0.1303], ["Ga", 0.9934, 0.0049, 0.0844], ["Ga", 0.2436, 0.2577, 0.0898], ["Ga", 0.0004, 0.5003, 0.0879], ["Ga", 0.2454, 0.7576, 0.0848], ["Ga", 0.4977, 0.0, 0.0882], ["Ga", 0.7505, 0.2505, 0.0849], ["Ga", 0.5034, 0.4974, 0.0858], ["Ga", 0.7507, 0.7516, 0.0876], ["As", 0.1208, 0.374, 0.0438], ["As", 0.3666, 0.1349, 0.0494], ["As", 0.1235, 0.8941, 0.0383], ["As", 0.3717, 0.6213, 0.0448], ["As", 0.6337, 0.3799, 0.0385], ["As", 0.8629, 0.1244, 0.0379], ["As", 0.6317, 0.8857, 0.0466], ["As", 0.8846, 0.632, 0.0461], ["Ga", 0.9921, 0.257, 0.9983], ["Ga", 0.2181, 0.0659, 0.0001], ["Ga", 0.9946, 0.7645, 0.9979], ["Ga", 0.2287, 0.5157, 0.0027], ["Ga", 0.4928, 0.2466, 0.0046], ["Ga", 0.7061, 0.029, 0.9896], ["Ga", 0.5045, 0.7504, 0.0102], ["Ga", 0.7929, 0.4925, 0.0001], ["O", 0.2495, 0.888, 0.8237], ["O", 0.4098, 0.8338, 0.7545], ["O", 0.5655, 0.1023, 0.8389], ["O", 0.1419, 0.7353, 0.8695], ["Al", 0.1484, 0.2179, 0.7192], ["O", 0.4069, 0.0058, 0.4839], ["O", 0.2456, 0.5018, 0.9448], ["Ta", 0.803, 0.0193, 0.4916], ["O", 0.0835, 0.296, 0.5374], ["O", 0.1384, 0.7517, 0.776], ["O", 0.43, 0.5623, 0.6013], ["O", 0.8401, 0.0778, 0.7706], ["Al", 0.3637, 0.3775, 0.5023], ["O", 0.0115, 0.9557, 0.8155], ["O", 0.2851, 0.7151, 0.5537], ["Ta", 0.183, 0.761, 0.5114], ["Ta", 0.0635, 0.8036, 0.8231], ["O", 0.8022, 0.0353, 0.5478], ["O", 0.0314, 0.5405, 0.9058], ["O", 0.9154, 0.7337, 0.8279], ["O", 0.3192, 0.0683, 0.9537], ["Ta", 0.8014, 0.0667, 0.607], ["Ta", 0.475, 0.5638, 0.8361], ["O", 0.0852, 0.1548, 0.8508], ["O", 0.9013, 0.2759, 0.8122], ["O", 0.5867, 0.0404, 0.7519], ["Ta", 0.3157, 0.3766, 0.7788], ["O", 0.2041, 0.5245, 0.6233], ["Ta", 0.3385, 0.3693, 0.9203], ["Ta", 0.1996, 0.949, 0.6847], ["O", 0.9773, 0.1171, 0.5975], ["Ta", 0.5246, 0.5701, 0.6524], ["O", 0.3952, 0.3393, 0.9729], ["O", 0.2241, 0.0971, 0.5607], ["O", 0.3788, 0.579, 0.6791], ["O", 0.1517, 0.126, 0.675], ["O", 0.1073, 0.1595, 0.9708], ["O", 0.7933, 0.5692, 0.9467], ["O", 0.0441, 0.8907, 0.6918], ["O", 0.351, 0.2252, 0.5077], ["Ta", 0.7207, 0.7616, 0.9456], ["Ta", 0.2718, 0.08, 0.5052], ["O", 0.6243, 0.6049, 0.6988], ["Al", 0.5753, 0.8629, 0.6269], ["Ta", 0.726, 0.3894, 0.6017], ["Ta", 0.1345, 0.1177, 0.61], ["O", 0.9126, 0.5404, 0.7142], ["O", 0.7242, 0.4734, 0.763], ["O", 0.7608, 0.115, 0.9452], ["O", 0.7496, 0.2205, 0.6207], ["Al", 0.2632, 0.8519, 0.7718], ["O", 0.0839, 0.1554, 0.7632], ["Ta", 0.7642, 0.6085, 0.729], ["Ta", 0.3062, 0.8332, 0.8761], ["O", 0.7962, 0.6024, 0.5298], ["Ta", 0.9381, 0.3259, 0.5153], ["O", 0.4574, 0.8567, 0.5918], ["O", 0.7282, 0.3911, 0.4827], ["O", 0.5938, 0.4319, 0.8343], ["O", 0.5955, 0.6792, 0.97], ["O", 0.0343, 0.7767, 0.9416], ["O", 0.9686, 0.4522, 0.4808], ["O", 0.5515, 0.6614, 0.5311], ["O", 0.287, 0.2865, 0.7323], ["Ta", 0.9334, 0.8081, 0.6585], ["O", 0.3938, 0.4855, 0.8788], ["O", 0.8205, 0.52, 0.6093], ["O", 0.6132, 0.6593, 0.8343], ["O", 0.1574, 0.5652, 0.7198], ["O", 0.3911, 0.7091, 0.8482], ["O", 0.2151, 0.9672, 0.7416], ["Ta", 0.1408, 0.6607, 0.9291], ["O", 0.6549, 0.621, 0.4578], ["Ta", 0.6931, 0.0755, 0.7975], ["O", 0.7027, 0.2704, 0.8807], ["O", 0.7534, 0.7145, 0.7715], ["O", 0.8842, 0.7587, 0.6028], ["Ta", 0.1277, 0.114, 0.9048], ["O", 0.0466, 0.3367, 0.7167], ["Ta", 0.9794, 0.1246, 0.804], ["O", 0.4383, 0.9249, 0.8948], ["O", 0.866, 0.1998, 0.4844], ["O", 0.2603, 0.7878, 0.6779], ["Ta", 0.6532, 0.5276, 0.506], ["Ta", 0.4476, 0.7014, 0.5716], ["Ta", 0.556, 0.2635, 0.8505], ["O", 0.6623, 0.106, 0.4636], ["O", 0.1196, 0.6591, 0.4592], ["O", 0.3762, 0.0111, 0.6868], ["O", 0.164, 0.4226, 0.7899], ["O", 0.1686, 0.1326, 0.4586], ["O", 0.8358, 0.8117, 0.9809], ["Ta", 0.0352, 0.4715, 0.7469], ["Ta", 0.8925, 0.4619, 0.9134], ["O", 0.4053, 0.5209, 0.7848], ["O", 0.3242, 0.3833, 0.4492], ["O", 0.1826, 0.2839, 0.6129], ["O", 0.63, 0.4346, 0.559], ["O", 0.9715, 0.0694, 0.9132], ["O", 0.2802, 0.4451, 0.5404], ["Ta", 0.4602, 0.9844, 0.9488], ["O", 0.3981, 0.288, 0.8163], ["O", 0.9553, 0.9833, 0.4761], ["O", 0.4174, 0.8692, 0.984], ["O", 0.8708, 0.9642, 0.6453], ["O", 0.1779, 0.9237, 0.5092], ["O", 0.174, 0.9625, 0.6244], ["O", 0.4644, 0.2695, 0.8984], ["O", 0.8234, 0.7419, 0.6919], ["O", 0.4933, 0.46, 0.4888], ["O", 0.9294, 0.4833, 0.7913], ["O", 0.6932, 0.9074, 0.8164], ["Ta", 0.9142, 0.6301, 0.5683], ["O", 0.0578, 0.6888, 0.6523], ["O", 0.5868, 0.7037, 0.6214], ["O", 0.022, 0.4983, 0.5697], ["O", 0.6632, 0.9799, 0.611], ["O", 0.3117, 0.7579, 0.4743], ["O", 0.8154, 0.0821, 0.8478], ["O", 0.6809, 0.2518, 0.7989], ["O", 0.7436, 0.8707, 0.4794], ["Ta", 0.8312, 0.1629, 0.898], ["O", 0.7562, 0.763, 0.8892], ["Ta", 0.4854, 0.9419, 0.7202], ["O", 0.0305, 0.7115, 0.5357], ["O", 0.6376, 0.9108, 0.9485], ["Ta", 0.7859, 0.3975, 0.811], ["Ta", 0.7448, 0.7602, 0.8293], ["O", 0.9017, 0.3863, 0.9737], ["O", 0.8411, 0.3335, 0.5599], ["O", 0.2197, 0.2671, 0.9062], ["O", 0.5526, 0.1072, 0.9784], ["O", 0.5728, 0.8677, 0.6809], ["O", 0.1195, 0.6334, 0.9885], ["O", 0.2878, 0.7411, 0.9257], ["Ta", 0.1662, 0.419, 0.5802], ["O", 0.6032, 0.4259, 0.6424], ["Ta", 0.2085, 0.6295, 0.6704], ["O", 0.9308, 0.3012, 0.9027], ["O", 0.8147, 0.4817, 0.8628], ["O", 0.1982, 0.9702, 0.8955]]}, "structure_after_r2scan": {"lattice_angstrom": [[11.336, 0.0, 0.0], [0.0, 11.336, 0.0], [0.0, 0.0, 32.62]], "sites_fractional": [["Ga", 0.0394, 0.029, 0.4324], ["Ga", 0.2455, 0.2498, 0.4246], ["Ga", 0.0202, 0.5331, 0.4385], ["Ga", 0.2425, 0.7215, 0.4255], ["Ga", 0.5208, 0.02, 0.4413], ["Ga", 0.7435, 0.2446, 0.4448], ["Ga", 0.4671, 0.4599, 0.431], ["Ga", 0.7248, 0.744, 0.4381], ["As", 0.112, 0.3822, 0.39], ["As", 0.3881, 0.1257, 0.3906], ["As", 0.1341, 0.8776, 0.3904], ["As", 0.3797, 0.6109, 0.387], ["As", 0.6254, 0.3632, 0.393], ["As", 0.8809, 0.1343, 0.3928], ["As", 0.6154, 0.8765, 0.3933], ["As", 0.8752, 0.6366, 0.3957], ["Ga", 0.997, 0.2519, 0.3462], ["Ga", 0.2572, 0.002, 0.3473], ["Ga", 0.9996, 0.753, 0.3485], ["Ga", 0.2456, 0.4936, 0.3458], ["Ga", 0.5035, 0.2515, 0.346], ["Ga", 0.753, 0.0011, 0.35], ["Ga", 0.4997, 0.7508, 0.347], ["Ga", 0.7519, 0.5018, 0.3511], ["As", 0.125, 0.125, 0.3041], ["As", 0.375, 0.375, 0.3041], ["As", 0.125, 0.625, 0.3041], ["As", 0.375, 0.875, 0.3041], ["As", 0.625, 0.125, 0.3041], ["As", 0.875, 0.375, 0.3041], ["As", 0.625, 0.625, 0.3041], ["As", 0.875, 0.875, 0.3041], ["Ga", 0.0, 0.0, 0.2607], ["Ga", 0.25, 0.25, 0.2607], ["Ga", 0.0, 0.5, 0.2607], ["Ga", 0.25, 0.75, 0.2607], ["Ga", 0.5, 0.0, 0.2607], ["Ga", 0.75, 0.25, 0.2607], ["Ga", 0.5, 0.5, 0.2607], ["Ga", 0.75, 0.75, 0.2607], ["As", 0.125, 0.375, 0.2172], ["As", 0.375, 0.125, 0.2172], ["As", 0.125, 0.875, 0.2172], ["As", 0.375, 0.625, 0.2172], ["As", 0.625, 0.375, 0.2172], ["As", 0.875, 0.125, 0.2172], ["As", 0.625, 0.875, 0.2172], ["As", 0.875, 0.625, 0.2172], ["Ga", 0.0, 0.25, 0.1738], ["Ga", 0.25, 0.0, 0.1738], ["Ga", 0.0, 0.75, 0.1738], ["Ga", 0.25, 0.5, 0.1738], ["Ga", 0.5, 0.25, 0.1738], ["Ga", 0.75, 0.0, 0.1738], ["Ga", 0.5, 0.75, 0.1738], ["Ga", 0.75, 0.5, 0.1738], ["As", 0.125, 0.125, 0.1303], ["As", 0.375, 0.375, 0.1303], ["As", 0.125, 0.625, 0.1303], ["As", 0.375, 0.875, 0.1303], ["As", 0.625, 0.125, 0.1303], ["As", 0.875, 0.375, 0.1303], ["As", 0.625, 0.625, 0.1303], ["As", 0.875, 0.875, 0.1303], ["Ga", 0.9952, 0.0019, 0.0842], ["Ga", 0.2464, 0.254, 0.0895], ["Ga", 0.0028, 0.4971, 0.0875], ["Ga", 0.2458, 0.7549, 0.0846], ["Ga", 0.4996, 0.9976, 0.0883], ["Ga", 0.7526, 0.2479, 0.0852], ["Ga", 0.5049, 0.4948, 0.0858], ["Ga", 0.7542, 0.7477, 0.0874], ["As", 0.1207, 0.3661, 0.0437], ["As", 0.367, 0.1271, 0.0491], ["As", 0.1225, 0.8856, 0.0376], ["As", 0.3701, 0.6147, 0.0448], ["As", 0.6331, 0.3732, 0.0385], ["As", 0.8612, 0.1171, 0.0388], ["As", 0.6297, 0.8772, 0.0464], ["As", 0.8837, 0.6244, 0.0451], ["Ga", 0.9924, 0.2454, 0.9988], ["Ga", 0.2195, 0.0547, 0.0004], ["Ga", 0.9949, 0.7522, 0.9966], ["Ga", 0.2308, 0.5041, 0.0025], ["Ga", 0.496, 0.2355, 0.0046], ["Ga", 0.7033, 0.0124, 0.9907], ["Ga", 0.5024, 0.7417, 0.0096], ["Ga", 0.7911, 0.482, 0.9998], ["O", 0.2531, 0.8605, 0.8226], ["O", 0.4176, 0.807, 0.7547], ["O", 0.573, 0.0774, 0.8391], ["O", 0.1467, 0.7109, 0.8691], ["Al", 0.1558, 0.188, 0.7187], ["O", 0.4104, 0.9885, 0.4823], ["O", 0.2465, 0.4857, 0.9446], ["Ta", 0.8028, 0.0049, 0.4913], ["O", 0.0905, 0.2719, 0.5359], ["O", 0.144, 0.7243, 0.7748], ["O", 0.4337, 0.5393, 0.6005], ["O", 0.8478, 0.0557, 0.7712], ["Al", 0.3711, 0.3602, 0.5013], ["O", 0.0171, 0.9306, 0.8151], ["O", 0.2914, 0.6984, 0.5537], ["Ta", 0.1886, 0.7438, 0.5113], ["Ta", 0.0704, 0.7787, 0.8219], ["O", 0.8049, 0.0169, 0.548], ["O", 0.0302, 0.5203, 0.9066], ["O", 0.9219, 0.7076, 0.8286], ["O", 0.3126, 0.0538, 0.9516], ["Ta", 0.8096, 0.0416, 0.6069], ["Ta", 0.4801, 0.5406, 0.8346], ["O", 0.092, 0.1306, 0.8517], ["O", 0.9094, 0.2516, 0.8134], ["O", 0.5945, 0.0158, 0.7524], ["Ta", 0.3229, 0.3479, 0.777], ["O", 0.2081, 0.4957, 0.6222], ["Ta", 0.3404, 0.352, 0.9196], ["Ta", 0.2109, 0.9194, 0.6832], ["O", 0.9875, 0.0892, 0.5971], ["Ta", 0.5292, 0.5394, 0.6511], ["O", 0.4015, 0.3276, 0.9717], ["O", 0.2349, 0.0744, 0.5599], ["O", 0.3841, 0.5449, 0.6788], ["O", 0.1609, 0.0962, 0.6745], ["O", 0.1075, 0.1475, 0.972], ["O", 0.7902, 0.5523, 0.9457], ["O", 0.0555, 0.861, 0.6913], ["O", 0.3548, 0.208, 0.505], ["Ta", 0.7175, 0.7477, 0.9445], ["Ta", 0.2756, 0.0624, 0.5034], ["O", 0.6315, 0.5744, 0.6975], ["Al", 0.5854, 0.8345, 0.6283], ["Ta", 0.7336, 0.3639, 0.6005], ["Ta", 0.1443, 0.0905, 0.6091], ["O", 0.9168, 0.5059, 0.7123], ["O", 0.7301, 0.4466, 0.7625], ["O", 0.7687, 0.089, 0.9466], ["O", 0.7581, 0.1941, 0.6209], ["Al", 0.2697, 0.8239, 0.7708], ["O", 0.0927, 0.1283, 0.7637], ["Ta", 0.7713, 0.5804, 0.7275], ["Ta", 0.3102, 0.8103, 0.8758], ["O", 0.8033, 0.583, 0.5299], ["Ta", 0.9445, 0.3087, 0.5144], ["O", 0.4673, 0.8337, 0.5934], ["O", 0.739, 0.3742, 0.4819], ["O", 0.5962, 0.405, 0.8345], ["O", 0.5946, 0.6666, 0.9708], ["O", 0.0369, 0.7598, 0.9408], ["O", 0.9773, 0.4355, 0.4801], ["O", 0.5591, 0.6413, 0.5316], ["O", 0.2942, 0.2572, 0.7306], ["Ta", 0.9419, 0.7818, 0.658], ["O", 0.3979, 0.4636, 0.8778], ["O", 0.8271, 0.4937, 0.6093], ["O", 0.6203, 0.6315, 0.8311], ["O", 0.1627, 0.5356, 0.7182], ["O", 0.3989, 0.6861, 0.8487], ["O", 0.2231, 0.9391, 0.7403], ["Ta", 0.1417, 0.6412, 0.9286], ["O", 0.6618, 0.6066, 0.4582], ["Ta", 0.7004, 0.0506, 0.7976], ["O", 0.703, 0.2426, 0.8829], ["O", 0.7638, 0.6856, 0.7705], ["O", 0.8887, 0.7333, 0.6027], ["Ta", 0.1358, 0.0917, 0.9061], ["O", 0.0521, 0.3052, 0.7155], ["Ta", 0.9877, 0.1002, 0.8048], ["O", 0.437, 0.9075, 0.8945], ["O", 0.8753, 0.1821, 0.4842], ["O", 0.2692, 0.7574, 0.6762], ["Ta", 0.6602, 0.509, 0.5051], ["Ta", 0.4539, 0.6805, 0.5718], ["Ta", 0.5591, 0.2385, 0.8511], ["O", 0.6673, 0.0943, 0.4629], ["O", 0.1209, 0.6503, 0.4588], ["O", 0.387, 0.9802, 0.6865], ["O", 0.1706, 0.3914, 0.7881], ["O", 0.1698, 0.1193, 0.4582], ["O", 0.8343, 0.7982, 0.9788], ["Ta", 0.0416, 0.4407, 0.7452], ["Ta", 0.891, 0.4426, 0.9138], ["O", 0.4103, 0.4944, 0.7841], ["O", 0.3268, 0.3755, 0.4491], ["O", 0.1884, 0.2575, 0.6126], ["O", 0.6392, 0.4156, 0.5582], ["O", 0.9796, 0.0493, 0.9145], ["O", 0.2878, 0.4224, 0.5405], ["Ta", 0.4594, 0.9731, 0.9477], ["O", 0.4036, 0.2596, 0.8149], ["O", 0.9523, 0.9646, 0.4741], ["O", 0.4148, 0.8608, 0.9835], ["O", 0.8831, 0.9387, 0.6452], ["O", 0.1807, 0.9067, 0.5073], ["O", 0.1854, 0.9347, 0.6232], ["O", 0.4623, 0.2443, 0.8978], ["O", 0.8339, 0.7145, 0.6919], ["O", 0.5014, 0.4414, 0.4884], ["O", 0.9365, 0.4563, 0.7899], ["O", 0.7024, 0.8814, 0.8147], ["Ta", 0.9219, 0.6056, 0.5683], ["O", 0.0654, 0.6619, 0.6507], ["O", 0.5925, 0.6756, 0.6218], ["O", 0.0261, 0.4695, 0.5684], ["O", 0.6734, 0.9527, 0.6133], ["O", 0.3177, 0.7381, 0.4747], ["O", 0.8225, 0.0585, 0.8486], ["O", 0.6886, 0.227, 0.7996], ["O", 0.7409, 0.8578, 0.4796], ["Ta", 0.8362, 0.139, 0.8991], ["O", 0.7517, 0.7422, 0.8879], ["Ta", 0.4958, 0.9135, 0.7207], ["O", 0.0394, 0.6869, 0.5368], ["O", 0.6319, 0.8955, 0.9474], ["Ta", 0.7925, 0.3723, 0.8104], ["Ta", 0.7524, 0.7339, 0.8281], ["O", 0.9001, 0.374, 0.9746], ["O", 0.8467, 0.3073, 0.5592], ["O", 0.2199, 0.2505, 0.9066], ["O", 0.5522, 0.0955, 0.9778], ["O", 0.5846, 0.8367, 0.6825], ["O", 0.1213, 0.6206, 0.9883], ["O", 0.2905, 0.7215, 0.9257], ["Ta", 0.1714, 0.3898, 0.5785], ["O", 0.6064, 0.3957, 0.6409], ["Ta", 0.2153, 0.5991, 0.6688], ["O", 0.9295, 0.2806, 0.905], ["O", 0.8169, 0.4575, 0.8618], ["O", 0.1995, 0.9449, 0.8945]]}, "definitions": "The barrier for holes is the channel's valence edge less the insulator's, and that for electrons is the insulator's conduction edge less the channel's. By our own rule, the glass's valence edge passes over one filled level for every 20 anions, which in oxides usually puts it 0.2 to 0.7 eV under the highest, and with nitrogen can put it further. Its conduction edge passes over up to as many empty levels that are spread over fewer than ten atoms.", "run_times": ["r²SCAN and HSE06 on the channel's crystal in our DFT code (8 atoms): 46 s on 16 vCPUs (Intel Xeon).", "melt, quench and vibrations of the glass with PET-MAD, 6 runs (102 atoms): 797 to 1,451 s each on 4 vCPUs (AMD EPYC, Intel Xeon).", "r²SCAN relaxation of the glass in our DFT code, 6 runs (102 atoms): 92 to 294 s each on 16 vCPUs (AMD EPYC).", "levels of the glass in our DFT code, once with HSE06 and twice with dielectric-dependent PBE0, 6 runs (102 atoms): 207 to 438 s each on 16 vCPUs (AMD EPYC, Intel Xeon).", "melt and quench of the insulator on the channel with PET-MAD, 10 runs (229 atoms): 661 to 1,435 s each on 16 vCPUs (AMD EPYC, Intel Xeon).", "r²SCAN relaxation of the stack in our DFT code, 10 runs (229 atoms): 190 to 694 s each on 16 vCPUs (AMD EPYC, Intel Xeon)."]}